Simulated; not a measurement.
{"formula": "Y5SnSi2", "space_group": "I4/mcm", "property": "orbital make-up of the electronic states", "method": {"name": "r²SCAN, with Löwdin's projections of the states", "program": "our DFT code", "known_error": "In our tests on 61 crystals, our DFT code and VASP agreed within 0.05 eV on a centre and 1 point on a share nine times in ten, but another choice of orbitals often changes a share by 10 to 60% of itself, and typically moves a centre by 0.1 eV, or by 0.3 for an early metal's d and 0.7 for a metal's p."}, "notes": ["Our DFT code projects the states on free atoms' orbitals, made orthogonal by Löwdin's method, and our own script averages over energy, so counts and shares are approximate.", "The values leave out spin–orbit coupling."], "caution": "The crystal's structure or ground state is in some doubt; see the notes after the results.", "structure": {"cell": {"a": 7.795, "c": 13.648}, "sites": [["Y", "4c", 0, 0, 0], ["Y", "16l", 0.1605, 0.6605, 0.14], ["Sn", "4a", 0, 0, 0.25], ["Si", "8h", 0.3595, 0.8595, 0]], "relaxed_in": "r²SCAN", "starting_structure": "a calculated one from the Alexandria database"}, "values": {"filled_shells": null, "shares_at_the_fermi_level_percent": null}, "ground_state": {"method": "r²SCAN", "program": "our DFT code", "energy_above_hull_meV_per_atom": 16, "magnetic_order": "antiferromagnetic", "kind_of_order_is_decided_in_this_method": false}, "notes_on_the_results": {"notes": ["A run for this analysis departs from the ground state's: a moment differs by 0.17 μB. So one of the two isn't converged, or they are in different states. For that reason its figures, which follow, don't count as the crystal's values. Filled states per atom, of the shells that this analysis covers, with their centre, and in brackets their mean energies around the 10% and the 90% mark: Y 4d, 2.0 electrons at −1.95 eV (−5.91 to −0.24); Sn 5s, 1.3 electrons at −7.71 eV (−8.00 to −6.61); Sn 5p, 3.3 electrons at −2.30 eV (−3.69 to −1.40); Si 3p, 3.1 electrons at −2.39 eV (−3.81 to −1.14). Energies are from the Fermi level, and states are counted down to −17 eV. A shell may have gaps between its marks, and a little weight in a distant band can pull either one far out. The d shell of Y is wide enough to take in part of its neighbours' states, so its count can be too high.", "A run for this analysis departs from the ground state's: a moment differs by 0.17 μB. So one of the two isn't converged, or they are in different states. For that reason its figures, which follow, don't count as the crystal's values. States at the Fermi level, per eV and per atom of each element: Y 4d 0.916, Sn 5s 0.011, Sn 5p 0.069 and Si 3p 0.120. So the states there are 86% Y 4d, 1% Sn 5p, 5% Si 3p and 8% in other orbitals. The d shell of Y is wide enough to take in part of its neighbours' states, so its share can be too high. All the states, of both spins, per eV and atom: 0.669 at the Fermi level. Below it they average 0.658 over 0.3 eV and 0.502 over 1.5 eV, and above it 1.411 and 0.801. Averaged over about 0.1 eV, the curve that gives those means has 1.104 at its own Fermi level, so the figures at the Fermi level depend much on how the states are smeared and sampled. Within 1.5 eV of the Fermi level, and averaged over about 0.1 eV, that density is highest (1.50) at +0.15 eV, and stays above half of that from −0.08 to +0.78 eV. It is lowest (0.25) at −0.75 eV.", "The remaining notes are on the crystal's structure and ground state.", "The magnetic order is undecided, since the lowest states are too close to rank with confidence. DFT often gives a metal weak moments that the real one lacks, so this one's may not be real."]}, "run_times": {"this_property": ["Our DFT code, r²SCAN single point with density of states, 4 runs (32 atoms, 405-point k-mesh for the density of states, spin-polarised): from 3.4 min (75 k-points) to 6.2 min (196 k-points) on 16 vCPUs (AMD EPYC), summing to 20 min."]}}